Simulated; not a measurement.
{"formula": "SrIn2As2", "space_group": "P6_3/mmc", "property": "relaxed structure and ground state", "method": {"name": "BEEF-vdW", "program": "VASP 6.6.1", "in_general": "The crystal is relaxed with density functional theory in VASP, a plane-wave PAW code, using BEEF-vdW, a nonlocal van der Waals functional that was trained on molecules, solids and surfaces, with spin. DFT starts from a learned potential's guess (PET-MAD or PET-OMat) where that lies near the starting structure, and from the starting structure too where the guess goes far. A few collinear magnetic orders are tried wherever a moment survives, and the relaxation keeps the starting symmetry unless such an order lowers it. All this is at 0 K, for perfectly ordered crystals, without zero-point energy, spin–orbit coupling or a Hubbard U. VASP gives the energies, forces and stresses, and our own optimiser moves the atoms and the cell, with the stress corrected for the finite cutoff."}, "values": {"volume_Å3_per_atom": 30.09, "density_g_per_cm3": 5.16, "formation_energy_eV_per_atom": -0.621, "band_gap_eV": 0.0, "magnetic_order": "none"}, "structure": {"cell": {"a": 4.34, "c": 18.447}, "sites": [["Sr", "2a", 0, 0, 0], ["In", "4f", "1/3", "2/3", 0.1724], ["As", "4f", "1/3", "2/3", 0.6078]], "relaxed_in": "BEEF-vdW", "starting_structure": "a calculated one from the Materials Project", "before_relaxation": {"space_group": "P6_3/mmc", "cell": {"a": 4.259, "c": 18.205}, "sites": [["Sr", "2a", 0, 0, 0], ["In", "4f", "1/3", "2/3", 0.1731], ["As", "4f", "1/3", "2/3", 0.6088]]}}, "notes_on_the_results": {"notes": ["Relaxed SrIn₂As₂: space group P6_3/mmc, 10 atoms in the primitive cell, 30.09 Å³ per atom, 5.16 g/cm³", "Neighbours: Sr has 6 As at 3.20 Å [SrAs₆ octahedron, angles 85 to 95°]. In has 3 As at 2.78 Å and 1 In at 2.86 Å [InAs₃, with angles of 103°]. As has 3 In at 2.78 Å and 3 Sr at 3.20 Å.", "Formation energy: −0.621 eV per atom, from fcc Sr (space group Fm-3m), tetragonal In (space group I4/mmm) and grey As (space group R-3m).", "Magnetism: no moments survive from a start with parallel spins.", "Band gap (BEEF-vdW): none, or under 0.05 eV, as the valence and conduction bands touch or nearly do. They are at most 0.01 eV apart, and the search goes no further. The density of states at the Fermi level, averaged over about 0.1 eV, is under 0.02 per eV per atom."]}, "run_times": {"this_calculation": ["VASP, BEEF-vdW single point, 2 runs (10 atoms): 2.0 min (25 k-points, spin-polarised, light settings) and 3.4 min (98 k-points) on 16 vCPUs (AMD EPYC).", "The learned potential PET-OMat, finite-difference Hessian to precondition DFT's relaxation (10 atoms): 7 s on 4 vCPUs (Intel Xeon).", "VASP, BEEF-vdW relaxation (10 atoms, 54 k-points, 3 steps): 5.9 min on 16 vCPUs (AMD EPYC).", "VASP, BEEF-vdW single point with band energies (10 atoms, 98 k-points, bands at 248 k-points): 21 min on 16 vCPUs (AMD EPYC).", "Together these used 8.7 vCPU-hours."]}}